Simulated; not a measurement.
{"property": "core-level binding energies and their shifts (XPS)", "molecule": "CF3I", "molecule_name": "trifluoroiodomethane", "structure_from": "One conformer of a single free molecule, which r²SCAN+rVV10 in our DFT code relaxed from the learned potential OrbMol's. Some such vapours are largely dimers, and some of these compounds may never have been made.", "series": ["Core levels of compounds of C, as free molecules, changing the ligands"], "definition": "A binding energy is the energy that takes one electron out of that atom's core shell, with the other electrons relaxed and the nuclei held, as in the main line of an X-ray photoelectron spectrum (XPS). It counts from the vacuum level. A shift is this line less the other, so that a positive one is a higher binding energy. Its initial-state part is the change in the depth of the shell's Kohn–Sham level without a hole, and its final-state part is the rest, which is negative where the hole is better screened. Satellites, multiplets and vibrations are left out.", "method": "Plane-wave PAW DFT in VASP 6.6.1, in r²SCAN, HSE06, RPBE and PBEsol, all on that one structure, with a cutoff of 450 eV, real-space projectors, Gaussian smearing of 0.05 eV and a cube 13 Å wide, with the Coulomb kernel cut off. The PAW files are C, F and I. Each energy is the difference of two self-consistent total energies, with and without the hole (ΔSCF). The hole is spherical and has no spin, and the rest of the core is frozen. The runs have no spin. The electron leaves the molecule. With a hole the bands' fillings are held, with few or no empty bands, so VASP's warnings of too few bands and of their order are expected. The energy is minimised until a step gains under 3 meV, or for at most 40 steps (twice, if those still gain over 30), in PBEsol from the ground state's orbitals, and then in each other functional from the last one's. That aims at the state which grows out of the ground state, though where the hole pulls an empty level down, electrons can drift into it. Charges are Bader's, from critic2, and count the hole's own. They're only a rough guide to a shift, since a hole makes its atom's basin swell, and the border between two atoms of one element moves easily.", "scale": "The calculation gives only differences, so each functional is made to match one measured line of each element, which no shift depends on: C 1s at 290.84 eV in CH4 gas (as given by Wang and Chong, 2025); F 1s at 694.31 eV in HF gas (as given by Beach, 1985); I 3d5/2 at 627.56 eV in HI gas (as given by Beach, 1985).", "known_errors": "Our lab check was on free molecules. r²SCAN missed 90 measured shifts between two gases or two atoms of one by 0.14 eV on average, or 7% of their mean size (HSE06 by 0.16 eV, RPBE by 0.21 eV and PBEsol by 0.17 eV), and by 0.8 at most, and had the right sign in 86 of the 86 of 0.2 eV or more. That met our own marks. On the molecules by which we chose the PAW files, r²SCAN's shifts differed on average from those of all-electron PySCF, whose whole core relaxes, by 0.05 eV for C (1%; 10 molecules; 0.03 eV in the final-state part alone), 0.03 eV for F (3%; 8 molecules; 0.01 eV in the final-state part alone) and 0.05 eV for I (1%; 3 molecules; 0.32 eV in the final-state part alone). A line also depends on its structure: bonds 0.02 Å shorter moved one molecule's Hf 4f by 0.22 eV.", "second_code": "PySCF repeated the shifts on the same structures, also with a spherical hole that has no spin, but always in the line's own shell, and with the whole core relaxed. Its r²SCAN has all electrons, scalar relativity (X2C), and Dyall's triple-zeta basis, with its core functions on the hole's atom. That missed 84 of our check's measured shifts by 0.14 eV on average, or 7%, where VASP's r²SCAN missed them by 0.13.", "lines": [{"line": "C 1s", "atom": "C1", "which_is": "C bonded to 3 F and I", "atoms_like_it_with_itself": 1, "bond_lengths_ang": {"F": [1.33, 1.33, 1.33], "I": [2.16]}, "binding_energy_eV": {"r²SCAN": 299.06, "HSE06": 299.21, "RPBE": 298.63, "PBEsol": 298.88}, "shifts": [{"from": "free CH4's C bonded to 4 H", "eV": {"r²SCAN": 8.22, "HSE06": 8.37, "RPBE": 7.79, "PBEsol": 8.04}, "initial-state_part_in_r²SCAN_eV": 8.93, "final-state_part_in_r²SCAN_eV": -0.71}], "that_shift_in_PySCF": {"eV": {"r²SCAN": 8.14}}, "in_r²SCAN": {"bader_charge_without_and_with_the_hole_e": [1.84, 0.95]}}, {"line": "F 1s", "atom": "F2", "which_is": "F bonded to C", "atoms_like_it_with_itself": 3, "bond_lengths_ang": {"C": [1.33]}, "binding_energy_eV": {"r²SCAN": 694.57, "HSE06": 694.54, "RPBE": 694.35, "PBEsol": 694.54}, "shifts": [{"from": "free HF's F bonded to H", "eV": {"r²SCAN": 0.26, "HSE06": 0.22, "RPBE": 0.04, "PBEsol": 0.23}, "initial-state_part_in_r²SCAN_eV": 1.91, "final-state_part_in_r²SCAN_eV": -1.65}], "that_shift_in_PySCF": {"eV": {"r²SCAN": 0.29}}, "in_r²SCAN": {"bader_charge_without_and_with_the_hole_e": [-0.66, 0.07]}}, {"line": "I 3d5/2", "atom": "I3", "which_is": "I bonded to C", "atoms_like_it_with_itself": 1, "bond_lengths_ang": {"C": [2.16]}, "binding_energy_eV": {"r²SCAN": 627.61, "HSE06": 627.7, "RPBE": 627.52, "PBEsol": 627.59}, "shifts": [{"from": "free HI's I bonded to H", "eV": {"r²SCAN": 0.05, "HSE06": 0.14, "RPBE": -0.04, "PBEsol": 0.03}, "initial-state_part_in_r²SCAN_eV": 0.45, "final-state_part_in_r²SCAN_eV": -0.4}], "that_shift_in_PySCF": {"eV": {"r²SCAN": 0.03}}, "in_r²SCAN": {"bader_charge_without_and_with_the_hole_e": [0.13, 0.66]}}], "agreement_of_the_functionals": {"shifts_whose_sign_they_agree_on": 1, "shifts_whose_sign_they_disagree_on": 0, "other_shifts_within_0.1_eV_of_zero_in_one_or_more": 2, "their_mean_span": "0.32 eV, or 11% of the shifts' mean size"}, "structure": {"about": "In Å. The atoms with lines are numbered.", "atoms": ["C1 0.00 0.00 0.00", "F2 -0.81 0.28 1.01", "I3 -0.66 -1.79 -1.01", "F 0.01 1.03 -0.84", "F 1.23 -0.17 0.48"]}, "run_times": ["a molecule's ground state and core hole in PySCF, in r²SCAN, 3 runs (5 atoms): 38 to 45 s each on 16 vCPUs (AMD EPYC, Intel Xeon)."]}